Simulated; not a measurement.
{"formula": "BaTe3", "space_group": "P-42_1m", "property": "point defect", "of": {"defect": "N on Te's site", "site": ["Te", "4e", 0.2001, 0.7001, 0.4961]}, "method": {"name": "HSE06 supercell at one k-point, with the atoms held where r²SCAN+rVV10 left them after a search in PBEsol, and corrected for its size", "program": "VASP 6.6.1, with our DFT code for the band gap and the permittivities, and pydefect 0.10.1 for the correction", "known_error": "Only two deep acceptors' levels were checked, which were 0.06 and 0.13 eV deeper than measured."}, "notes": ["Only the nearest neighbours are listed, so longer bonds may be left out.", "The remaining notes are on the crystal's structure and ground state.", "Without spin–orbit coupling, a narrow gap in r²SCAN+rVV10 of a compound of Sb, Te, Hg or Tl can be too wide as well as too narrow."], "caution": "Some of these results are doubtful; see the notes after them.", "values": {"host_band_gap_eV": 1.5, "stable_charges": [1, 0, -1], "transition_levels": [{"charges": "+1/0", "above_valence_band_eV": 0.18, "below_conduction_band_eV": 1.31}, {"charges": "0/-1", "above_valence_band_eV": 0.61, "below_conduction_band_eV": 0.88}]}, "structure": {"cell": {"a": 7.967, "c": 4.415}, "sites": [["Ba", "2a", 0, 0, 0], ["Te", "2c", 0, 0.5, 0.1175], ["Te", "4e", 0.2001, 0.7001, 0.4961]], "relaxed_in": "r²SCAN+rVV10", "starting_structure": "a calculated one from the Materials Project"}, "ground_state": {"method": "r²SCAN+rVV10", "program": "our DFT code", "energy_above_hull_meV_per_atom": 0, "magnetic_order": "none"}, "notes_on_the_results": {"notes": ["Charges from +1 to −1 were calculated, in a supercell of 48 atoms whose images lie 11.3 Å apart. There, at one mean-value k-point, away from Γ, VASP relaxed ten defect structures with PBEsol, and then, with r²SCAN+rVV10, the best at each charge that the defect held. A relaxation stops, often at its first step in the second functional, once it is predicted to gain under 4 meV more in the first or 8 meV in the second, and that gain is counted. One that runs out of steps may have up to 50 meV left. The size correction (after Kumagai and Oba) uses a static permittivity of 20 to 25 by axis. Of two sites it is on the one that is lowest at a charge of −1, by 0.34 eV in PBEsol. Its other charges were started only there, and on another site its levels may differ.", "VASP then ran HSE06 on four of the defect's structures and on the perfect cell, with the atoms held. Those are the states that were stable in r²SCAN or might become so, and the hybrid hasn't tested any other charge. The valence-band top is the perfect cell's highest level, moved by r²SCAN's step from its k-point to the true top, and the gap of 1.5 eV is HSE06's by our DFT code. These values leave out spin–orbit coupling, which narrows the ground state's gap by 0.10 eV.", "As the Fermi level rises through the gap, the defect's charge goes from +1 to 0, then −1. (+1/0) lies 0.18 eV above the valence-band top and 1.31 eV below the conduction-band bottom. (0/−1) lies 0.61 eV above the valence-band top and 0.88 eV below the conduction-band bottom.", "Counting from the valence-band top, the study from r²SCAN+rVV10's energies, in the same gap, has (+1/0) at 0.21 eV; (0/−1) at 0.65 eV.", "At a charge of −1, it has 2 Te at 1.95 to 2.35 Å, where Te had 1 Te at 2.81 Å, and lies 1.2 Å off the site, and one Te atom has moved 1.3 Å towards the defect's site. At a charge of 0, with one unpaired electron and 74% of the atoms' spin on one N and one Te, it has 1 Te at 1.93 Å, where Te had 1 Te at 2.81 Å, and lies 1.2 Å off the site, and one Te atom has moved 1.4 Å towards the defect's site. At a charge of +1, it has 1 Te at 1.90 Å, where Te had 1 Te at 2.81 Å, and lies 1.2 Å off the site, and one Te atom has moved 1.4 Å towards the defect's site."]}, "run_times": {"this_property": ["Our DFT code, r²SCAN single point, 2 runs (8 atoms): 7 s (45 k-points) and 15 s (160 k-points) on 4 vCPUs (AMD EPYC).", "Our DFT code, r²SCAN single point with band energies, 5 runs (8 atoms): from 9 s (45 k-points, bands at 13 k-points) to 17 s (45 k-points, bands at 41 k-points) on 4 vCPUs, summing to 69 s.", "Our DFT code, HSE06 single point with band energies (8 atoms, 54 k-points, bands at 6 k-points): 2.2 min on 16 vCPUs (AMD EPYC).", "Our DFT code, r²SCAN DFPT Γ-point phonons, permittivity and Born charges with their ground state (8 atoms, 80 k-points, further k-points of its own for the field's response): 3.0 min on 4 vCPUs (Intel Xeon 6975P-C).", "pydefect, finite-size charge corrections, 14 runs: 2 to 3 s each on 4 vCPUs (AMD EPYC), summing to 41 s.", "Its runs, timed or not, include those on the perfect crystal, and the semilocal search for the defect's structures."]}}